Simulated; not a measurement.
{"formula": "Rb2KAgCl4", "space_group": "Cmcm", "property": "relaxed structure and formation energy", "method": {"name": "r²SCAN+rVV10", "program": "dft"}, "notes": ["A learned potential took the relaxation's first steps, and DFT finished it. No distortion of lower symmetry was looked for, except any that an order of spins or orbitals brings, so the crystal may be unstable against one.", "The hull is built from a list of measured and predicted phases of these elements, in the same method. Most of those were relaxed by a learned potential and then loosely by DFT, which in a few left the potential's cell as it was.", "In our tests the cohesive energies of 22 transition metals missed by 0.4 eV per atom on average, and a compound carries its elements' errors in proportion.", "A label such as Cl1 counts that element's sites, in the structure's order.", "The formation energy is relative to bcc Rb, bcc K, fcc Ag and Cl₂ molecules.", "Our list of phases has no other structure of this formula, so none was compared.", "r²SCAN+rVV10 puts Cu's and Ag's filled d levels too high, so such a compound's gap is typically 1 to 2 eV too narrow, and can close."], "values": {"formation_energy_eV_per_atom": -1.827, "energy_above_hull_meV_per_atom": 61, "cohesive_energy_eV_per_atom": 3.2, "band_gap_eV": 3.61, "gap_is_direct": true, "least_direct_gap_eV": 3.61, "density_g_per_cm3": 3.03, "volume_Å3_per_atom": 31.46, "magnetic_order": "none", "dimensions_of_bonding": 3, "is_polar": false, "nearest_neighbours_Å": {"Ag–Cl": 2.59, "Rb–Cl": 3.1, "K–Cl": 3.24}, "neighbours": {"Rb": "6 Cl at 3.10 to 3.29 Å [RbCl₆ octahedron, angles 83 to 98°]", "K": "6 Cl (4 at 3.24 and 2 at 3.29 Å) [KCl₆ trigonal prism]", "Ag": "4 Cl (2 at 2.59 and 2 at 2.62 Å) [AgCl₄ tetrahedron, angles 90 to 114°]", "Cl1": "4 Rb at 3.10 Å", "Cl2": "2 Ag at 2.62 Å (114° apart), 2 K at 3.29 Å and 2 Rb at 3.29 Å", "Cl3": "1 Ag at 2.59 Å, 3 Rb (1 at 3.23 and 2 at 3.27 Å) and 2 K at 3.24 Å"}, "shortest_distances_of_other_pairs_Å": {"Rb–Ag": 3.79, "K–Ag": 3.87}, "lowest_mixture_of_other_formulas": [{"formula": "Rb2AgCl3", "space_group": "Pnma", "share_of_atoms": 0.75, "formation_energy_eV_per_atom": -1.755, "structure_is_from": "the Materials Project"}, {"formula": "KCl", "space_group": "Fm-3m", "share_of_atoms": 0.25, "formation_energy_eV_per_atom": -2.288, "structure_is_from": "the Materials Project"}], "energy_above_that_mixture_meV_per_atom": 61}, "structure": {"cell": {"a": 4.398, "b": 14.451, "c": 15.841}, "sites": [["Rb", "8f", 0, 0.3616, 0.056], ["K", "4c", 0, 0.1124, 0.25], ["Ag", "4c", 0, 0.8446, 0.25], ["Cl", "4a", 0, 0, 0], ["Cl", "4c", 0, 0.4431, 0.25], ["Cl", "8f", 0, 0.2822, 0.6347]], "relaxed_in": "r²SCAN+rVV10", "before_relaxation": {"source": "a calculated one from the Alexandria database", "space_group": "Cmcm", "cell": {"a": 4.487, "b": 14.951, "c": 16.327}, "sites": [["Rb", "8f", 0, 0.3649, 0.0539], ["K", "4c", 0, 0.1174, 0.25], ["Ag", "4c", 0, 0.8444, 0.25], ["Cl", "4a", 0, 0, 0], ["Cl", "4c", 0, 0.4407, 0.25], ["Cl", "8f", 0, 0.277, 0.6344]]}}, "notes_on_the_results": {"notes": ["Through its 4 Cl, Ag shares corners with 2 Ag (Ag–Cl–Ag 114°). That count leaves out Rb and K.", "No moments survive from a start with parallel spins.", "The band gap is direct, at Γ."], "on_the_method": {"known_error": "On compounds with a large volume per atom in our tests, it missed measured formation enthalpies by 0.06 eV per atom and volumes by 1.7% on average. Its competing phases and elements may have used any of our builds. Put on one zero, their energies agreed within 0.13 meV per atom in nine of ten, but about one magnetic run in fifty ended in another state."}}, "run_times": {"relaxation_and_ground_state": ["The learned potential PET-MAD, first guess at the structure, which DFT may not use (16 atoms): 9 s on 4 vCPUs (AMD EPYC).", "r²SCAN+rVV10 single point (16 atoms, 24 k-points, spin-polarised): 27 s on 4 vCPUs (Intel Xeon).", "r²SCAN+rVV10 single point (16 atoms, 80 k-points): 8 s on 16 vCPUs (Intel Xeon).", "r²SCAN+rVV10 relaxation (16 atoms, 24 k-points, 5 steps): 8 s on 16 vCPUs (Intel Xeon).", "r²SCAN+rVV10 single point with band energies (16 atoms, 24 k-points, bands at 60 k-points): 26 s on 16 vCPUs (Intel Xeon).", "r²SCAN+rVV10 single point with band energies (16 atoms, 24 k-points, bands at 5 k-points): 19 s on 4 vCPUs (Intel Xeon).", "Together these used 15 vCPU-minutes."]}}